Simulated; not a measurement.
{"molecule": "C6H5F", "what": "How fluorobenzene ionises, takes up an electron and breaks into ions, in the gas", "formula": "C6H5F", "smiles": "Fc1ccccc1", "about": "Each species is calculated as one molecule in vacuum, in its lowest form found. Molecules are chosen to fill series, and some have never been made.", "series": ["The ions of the benzenes PhX, in the gas", "The ions of fluorobenzenes, in the gas", "Ions by the loss of all but Ph from the benzenes PhX, in the gas", "Ions by the loss of F from fluorobenzenes, in the gas", "Ions by the loss of H from the benzenes PhX, in the gas", "Ions by the loss of H from fluorobenzenes, in the gas"], "method": {"program": "PySCF 2.15.1, with density fitting. Our own code converges most of its orbitals, by direct minimisation, moves the atoms, and does some of its sums in a faster order.", "structures": "Relaxed in ωB97X-D3(BJ) and def2-TZVP (def2-SVP on C and H past 12 atoms), with core potentials beyond Kr, and with diffuse s and p functions for an anion. Differences of its forces gave the harmonic vibrations. Hirshfeld's charges and spins rest on spherical, spin-restricted Hartree–Fock atoms in their ground configurations, with fractional fillings.", "search": "A neutral's shapes, conformers and spins were searched with the learned potential OrbMol-v2, and then with DFT. Each ion was relaxed in its likely spins, first in def2-SVP, from the neutral's structure, from forms that the potential proposed and, with up to 8 atoms, from stretched and bent ones. It's the lowest form that any start reached, even if its bonds changed. Other isomers weren't searched for, and may lie lower.", "energies": "Differences of single points on those structures, with all electrons and scalar relativity (X2C), in x2c-TZVPPall with diffuse s, p and d functions (on H, x2c-TZVPall with a diffuse s). Each electronic state is the lowest found in ωB97X-D3(BJ), and the other methods start from it. Open shells are unrestricted, and so is a singlet where that was found to lower it. The main method is ωB97M-V, whose VV10 term is added after convergence, and B2GP-PLYP is a double hybrid. Each species has the spin that is lowest in ωB97M-V, unless all three other functionals put another lower. PBE0, and r²SCAN more so, tend to spread a hole or an extra electron too widely, which makes such ions too stable. An anion counts only if it holds its electron, in ωB97M-V and at its own structure, since the energy of one that doesn't depends on the basis.", "CCSD(T)": "On BHandHLYP's determinant of the same state, in x2c-QZVPPall with diffuse s to f functions (on H, x2c-TZVPPall with diffuse s and p). The empty orbitals are cut to the natural ones with fillings over about 10⁻⁴, and MP2 adds the rest. The valence is correlated, with the outer core of groups 1 to 12 and the filled d shell of groups 13 and 14. It isn't extrapolated to a complete basis.", "shared_terms": "Every method's value includes the same spin–orbit shift, from two-component X2C with Boettger's screening, in a split-valence basis, with 30% exact and 70% non-collinear Slater exchange, whose spin part is scaled where a transition metal's spin would otherwise change. In tests that scaling itself lowered a state by up to 0.14 eV (2% of an ionisation energy), and which states had it isn't recorded. The shift can also miss much of a degenerate level's lowering, which matters most in small radicals of heavy metals. Adiabatic values and thresholds are for 0 K, with the same unscaled zero-point energies. Vertical ones have none. An affinity is positive where the anion lies below the neutral.", "neutrals_whose_search_was_refined_in_PBE0-D3(BJ)_in_dft": ["Ph"]}, "checks_against_measurements": ["On 58 measured vertical ionisation energies of main-group molecules (all closed-shell, and mostly halides, hydrides and organics), ωB97M-V is off by a mean of 0.14 eV (1.3%), which passes the limit of 3% that was set beforehand, as do its trends. Its mean signed error is -0.7%, and its largest is 0.64 eV. Its differences between related molecules are 8% off, and 123 of the 123 that are clearly not zero have the right sign. The other methods' mean errors are PBE0-D3(BJ) 2.6% on 58, r²SCAN-D4 3.9% on 58, B2GP-PLYP-D3(BJ) 1.5% on 58, CCSD(T) 0.8% on 57.", "On 34 measured adiabatic ionisation energies of main-group molecules (mostly small hydrides, halides and alkyls, and none of Ga, In, Sn or Zn), ωB97M-V is off by a mean of 0.16 eV (1.6%), which passes the limit of 3% that was set beforehand, as do its trends. Its mean signed error is -1.5%, and its largest is 0.49 eV. Its differences between related molecules are 6% off, and 62 of the 63 that are clearly not zero have the right sign. The other methods' mean errors are PBE0-D3(BJ) 2.0% on 52, r²SCAN-D4 2.6% on 52, B2GP-PLYP-D3(BJ) 1.4% on 52, CCSD(T) 0.7% on 52. Cases that ωB97M-V was probably fitted to don't count for it.", "On 16 measured thresholds of dissociative ionisation (of halomethanes, three hydrides and three carbonyls), ωB97M-V is off by a mean of 0.25 eV (2.1%), which passes the limit of 3% that was set beforehand, as do its trends. Its mean signed error is -2.1%, and its largest is 0.86 eV. Its differences between related molecules are 8% off, and 20 of the 21 that are clearly not zero have the right sign. The other methods' mean errors are PBE0-D3(BJ) 0.8% on 16, r²SCAN-D4 2.1% on 16, B2GP-PLYP-D3(BJ) 4.0% on 16, CCSD(T) 1.0% on 14.", "Vertical affinities and the other thresholds have no check of their own."], "check_of_the_search": "120 of these molecules, of up to 25 atoms, were drawn at random and calculated again from other starts, with twice the search. Of 63 main-group ones, 59 kept their ionisation energies and adiabatic affinity within 0.05 eV (about 0.5% of an ionisation energy), and in 1 a value changed by over 0.2 eV or only one search found the ion. Of 57 with a transition metal, 54 kept their ionisation energies and adiabatic affinity within 0.05 eV (about 0.5% of an ionisation energy), and in none a value changed by over 0.2 eV or only one search found the ion.", "check_in_a_second_code": "Psi4 1.11 repeated ωB97M-V's single points for 56 small molecules drawn at random, from its own first guess and with no search for the electronic state. Of 99 adiabatic ionisation energies and affinities, 88 agree within 0.02 eV (about 0.2% of an ionisation energy, or 1% of an affinity), and 9 differ by over 0.1 eV. In 8 of those Psi4's total energies are the higher, as they would be if it stopped in a higher state. The median difference is 0.3 meV. ", "ionisation": {"vertical_ionisation_energy": {"eV": {"ωB97M-V": 9.26, "PBE0-D3(BJ)": 9.23, "r²SCAN-D4": 9.15, "B2GP-PLYP-D3(BJ)": 9.33, "CCSD(T)": 9.43}, "agreement": "They agree on its sign, and span 0.28 eV (3% of ωB97M-V's).", "of_which_eV": {"spin–orbit": 0.0}}, "adiabatic_ionisation_energy": {"eV": {"ωB97M-V": 9.01, "PBE0-D3(BJ)": 8.98, "r²SCAN-D4": 8.92, "B2GP-PLYP-D3(BJ)": 9.1, "CCSD(T)": 9.18}, "agreement": "They agree on its sign, and span 0.26 eV (3% of ωB97M-V's).", "of_which_eV": {"zero-point": -0.02, "spin–orbit": 0.0}}, "the_ion's_relaxation_from_the_neutral's_structure_in_ωB97M-V_eV": -0.23, "the_orbital_that_is_emptied_in_ωB97M-V": {"percent_on": {"C 2p": 89, "F 2p": 9}, "rms_radius_Å": 1.8, "without_that_electron_it_is_a": "doublet"}}, "attachment": {"notes": ["At the neutral's structure, C6H5F⁻ isn't bound in these calculations, so no vertical affinity is given.", "No form of C6H5F⁻ was found that holds its electron and lies less than 1 eV above C6H5F, in ωB97X-D3(BJ) and without zero-point energy."]}, "breaking": {"a_threshold_is": "The least energy that an electron has to bring, for two parts at rest in their lowest forms. An ion can appear later than that, since no barrier or rate of breaking is calculated, and attachment happens only at the molecule's resonances, which aren't calculated either. A negative threshold means that the step gives out energy. To break a bond into neutrals or an ion pair, an electron usually has to excite the molecule first, which can take several eV more than the energy given. Only the breaks that are listed were calculated, and another, such as one within a ligand or the loss of H2 or HX, may need less.", "breaks": [{"parts": [{"species": "Ph", "name": "phenyl radical", "spins": {"Ph": "doublet", "Ph⁺": "singlet", "Ph⁻": "singlet"}, "in_ωB97M-V_eV": {"adiabatic ionisation energy": 8.08, "adiabatic electron affinity": 1.12}}, {"species": "F", "name": "fluorine atom", "spins": {"F": "doublet", "F⁺": "triplet", "F⁻": "singlet"}, "in_ωB97M-V_eV": {"adiabatic ionisation energy": 17.43, "adiabatic electron affinity": 3.34}}], "thresholds": [{"bond dissociation energy at 0 K": "C6H5F → Ph + F", "eV": {"ωB97M-V": 5.52, "PBE0-D3(BJ)": 5.37, "r²SCAN-D4": 5.31, "B2GP-PLYP-D3(BJ)": 5.41, "CCSD(T)": 5.41}, "agreement": "They agree on its sign, and span 0.21 eV (4% of ωB97M-V's).", "of_which_eV": {"zero-point": -0.14, "spin–orbit": 0.0}}, {"dissociative ionisation": "e⁻ + C6H5F → Ph⁺ + F + 2 e⁻", "eV": {"ωB97M-V": 13.6, "PBE0-D3(BJ)": 13.62, "r²SCAN-D4": 13.55, "B2GP-PLYP-D3(BJ)": 13.57, "CCSD(T)": 13.64}, "agreement": "They agree on its sign, and span 0.09 eV (1% of ωB97M-V's).", "of_which_eV": {"zero-point": -0.19, "spin–orbit": 0.0}, "dissociation_energy_of_C6H5F⁺_into_these_in_ωB97M-V_eV": 4.58}, {"dissociative ionisation": "e⁻ + C6H5F → Ph + F⁺ + 2 e⁻", "eV": {"ωB97M-V": 22.95, "PBE0-D3(BJ)": 22.8, "r²SCAN-D4": 22.84, "B2GP-PLYP-D3(BJ)": 22.78, "CCSD(T)": 22.73}, "agreement": "They agree on its sign, and span 0.22 eV (1% of ωB97M-V's).", "of_which_eV": {"zero-point": -0.14, "spin–orbit": 0.0}, "dissociation_energy_of_C6H5F⁺_into_these_in_ωB97M-V_eV": 13.93}, {"dissociative attachment": "e⁻ + C6H5F → Ph⁻ + F", "eV": {"ωB97M-V": 4.39, "PBE0-D3(BJ)": 4.45, "r²SCAN-D4": 4.46, "B2GP-PLYP-D3(BJ)": 4.34, "CCSD(T)": 4.29}, "agreement": "They agree on its sign, and span 0.17 eV (4% of ωB97M-V's).", "of_which_eV": {"zero-point": -0.2, "spin–orbit": 0.0}}, {"dissociative attachment": "e⁻ + C6H5F → Ph + F⁻", "eV": {"ωB97M-V": 2.18, "PBE0-D3(BJ)": 2.15, "r²SCAN-D4": 2.03, "B2GP-PLYP-D3(BJ)": 2.05, "CCSD(T)": 2.06}, "agreement": "They agree on its sign, and span 0.15 eV (7% of ωB97M-V's).", "of_which_eV": {"zero-point": -0.14, "spin–orbit": 0.0}}, {"ion pair": "e⁻ + C6H5F → Ph⁺ + F⁻ + e⁻", "eV": {"ωB97M-V": 10.26, "PBE0-D3(BJ)": 10.4, "r²SCAN-D4": 10.27, "B2GP-PLYP-D3(BJ)": 10.21, "CCSD(T)": 10.3}, "agreement": "They agree on its sign, and span 0.19 eV (2% of ωB97M-V's).", "of_which_eV": {"zero-point": -0.19, "spin–orbit": 0.0}}]}, {"parts": [{"species": "C6H4F (SMILES Fc1[c]cccc1)", "spins": {"C6H4F (SMILES Fc1[c]cccc1)": "doublet", "C6H4F⁺ (from the SMILES Fc1[c]cccc1)": "singlet", "C6H4F⁻ (from the SMILES Fc1[c]cccc1)": "singlet"}, "in_ωB97M-V_eV": {"adiabatic ionisation energy": 8.86, "adiabatic electron affinity": 1.78}}, {"species": "H", "name": "hydrogen atom", "spins": {"H": "doublet", "H⁺": "singlet", "H⁻": "singlet"}, "in_ωB97M-V_eV": {"adiabatic ionisation energy": 13.45, "adiabatic electron affinity": 0.76}}], "thresholds": [{"bond dissociation energy at 0 K": "C6H5F → C6H4F (SMILES Fc1[c]cccc1) + H", "eV": {"ωB97M-V": 4.94, "PBE0-D3(BJ)": 4.77, "r²SCAN-D4": 4.68, "B2GP-PLYP-D3(BJ)": 4.89, "CCSD(T)": 4.91}, "agreement": "They agree on its sign, and span 0.26 eV (5% of ωB97M-V's).", "of_which_eV": {"zero-point": -0.35, "spin–orbit": 0.0}}, {"dissociative ionisation": "e⁻ + C6H5F → C6H4F⁺ (from the SMILES Fc1[c]cccc1) + H + 2 e⁻", "eV": {"ωB97M-V": 13.8, "PBE0-D3(BJ)": 13.76, "r²SCAN-D4": 13.67, "B2GP-PLYP-D3(BJ)": 13.83, "CCSD(T)": 13.92}, "agreement": "They agree on its sign, and span 0.25 eV (2% of ωB97M-V's).", "of_which_eV": {"zero-point": -0.42, "spin–orbit": 0.0}, "dissociation_energy_of_C6H5F⁺_into_these_in_ωB97M-V_eV": 4.79}, {"dissociative ionisation": "e⁻ + C6H5F → C6H4F (SMILES Fc1[c]cccc1) + H⁺ + 2 e⁻", "eV": {"ωB97M-V": 18.4, "PBE0-D3(BJ)": 18.4, "r²SCAN-D4": 18.29, "B2GP-PLYP-D3(BJ)": 18.47, "CCSD(T)": 18.51}, "agreement": "They agree on its sign, and span 0.22 eV (1% of ωB97M-V's).", "of_which_eV": {"zero-point": -0.35, "spin–orbit": 0.0}, "dissociation_energy_of_C6H5F⁺_into_these_in_ωB97M-V_eV": 9.39}, {"dissociative attachment": "e⁻ + C6H5F → C6H4F⁻ (from the SMILES Fc1[c]cccc1) + H", "eV": {"ωB97M-V": 3.17, "PBE0-D3(BJ)": 3.21, "r²SCAN-D4": 3.16, "B2GP-PLYP-D3(BJ)": 3.17, "CCSD(T)": 3.16}, "agreement": "They agree on its sign, and span 0.05 eV (2% of ωB97M-V's).", "of_which_eV": {"zero-point": -0.4, "spin–orbit": 0.0}}, {"dissociative attachment": "e⁻ + C6H5F → C6H4F (SMILES Fc1[c]cccc1) + H⁻", "eV": {"ωB97M-V": 4.18, "PBE0-D3(BJ)": 4.18, "r²SCAN-D4": 4.0, "B2GP-PLYP-D3(BJ)": 4.39, "CCSD(T)": 4.19}, "agreement": "They agree on its sign, and span 0.39 eV (9% of ωB97M-V's).", "of_which_eV": {"zero-point": -0.35, "spin–orbit": 0.0}}, {"ion pair": "e⁻ + C6H5F → C6H4F⁺ (from the SMILES Fc1[c]cccc1) + H⁻ + e⁻", "eV": {"ωB97M-V": 13.04, "PBE0-D3(BJ)": 13.18, "r²SCAN-D4": 12.99, "B2GP-PLYP-D3(BJ)": 13.33, "CCSD(T)": 13.2}, "agreement": "They agree on its sign, and span 0.34 eV (3% of ωB97M-V's).", "of_which_eV": {"zero-point": -0.42, "spin–orbit": 0.0}}]}], "notes": ["In ωB97M-V the lowest dissociative ionisation here is e⁻ + C6H5F → Ph⁺ + F + 2 e⁻, at 13.60 eV. It's the lowest in the other methods too.", "In ωB97M-V the lowest dissociative attachment here is e⁻ + C6H5F → Ph + F⁻, at 2.18 eV. It's the lowest in the other methods too."]}, "structures": [{"species": "C6H5F", "spin": "singlet", "starts_relaxed": {"by the learned potential": 16, "by DFT": 1}, "in_ωB97X-D3(BJ)": {"parts": [{"part": "F", "count": 1, "distances_Å": {"C–F": 1.349}, "Hirshfeld_charge_e": -0.08}, {"part": "C", "count": 1, "Hirshfeld_charge_e": 0.06}, {"part": "CH", "count": 4, "distances_Å": {"C–C": 1.383, "C–H": 1.083}, "Hirshfeld_charge_e": 0.0}, {"part": "CH", "count": 1, "distances_Å": {"C–C": [1.383, 1.389], "C–H": 1.083}, "Hirshfeld_charge_e": 0.0}], "zero_point_energy_eV": 2.534, "atoms_Å": "F 0.000 0.000 0.000; C -1.214 -0.588 -0.044; C -1.283 -1.968 -0.096; C -2.537 -2.564 -0.138; C -3.689 -1.787 -0.128; C -3.587 -0.401 -0.078; C -2.341 0.213 -0.035; H -0.370 -2.551 -0.102; H -2.612 -3.646 -0.178; H -4.664 -2.259 -0.159; H -4.483 0.210 -0.071; H -2.235 1.290 0.006"}}, {"species": "C6H5F⁺", "spin": "doublet", "⟨S²⟩_in_ωB97M-V": 0.77, "starts_relaxed": {"by the learned potential": 20, "by DFT": 2}, "in_ωB97X-D3(BJ)": {"parts": [{"part": "F", "count": 1, "distances_Å": {"C–F": 1.293}, "Hirshfeld_charge_e": 0.05, "Hirshfeld_spin": 0.1}, {"part": "C", "count": 1, "Hirshfeld_charge_e": 0.2, "Hirshfeld_spin": 0.27}, {"part": "CH", "count": 1, "distances_Å": {"C–C": 1.424, "C–H": 1.084}, "Hirshfeld_charge_e": 0.13, "Hirshfeld_spin": 0.1}, {"part": "CH", "count": 1, "distances_Å": {"C–C": 1.361, "C–H": 1.083}, "Hirshfeld_charge_e": 0.14, "Hirshfeld_spin": 0.03}, {"part": "CH", "count": 1, "distances_Å": {"C–C": 1.423, "C–H": 1.085}, "Hirshfeld_charge_e": 0.22, "Hirshfeld_spin": 0.37}, {"part": "CH", "count": 1, "distances_Å": {"C–C": 1.423, "C–H": 1.083}, "Hirshfeld_charge_e": 0.14, "Hirshfeld_spin": 0.03}, {"part": "CH", "count": 1, "distances_Å": {"C–C": [1.361, 1.424], "C–H": 1.084}, "Hirshfeld_charge_e": 0.13, "Hirshfeld_spin": 0.1}], "zero_point_energy_eV": 2.511, "atoms_Å": "F 0.000 0.000 0.000; C -1.163 -0.564 -0.041; C -1.217 -1.986 -0.096; C -2.447 -2.568 -0.135; C -3.613 -1.753 -0.121; C -3.534 -0.334 -0.069; C -2.315 0.272 -0.029; H -0.290 -2.547 -0.103; H -2.550 -3.646 -0.177; H -4.588 -2.226 -0.152; H -4.445 0.252 -0.061; H -2.183 1.347 0.013"}}], "run_times": ["search over shapes, conformers and spins, with the learned potential OrbMol-v2, 2 runs (11 to 12 atoms): 15 to 17 s each on 4 vCPUs (AMD EPYC).", "ωB97X-D3(BJ) relaxations of a neutral species, with its vibrations, and its single points in four functionals and with spin–orbit coupling, and its ions at that structure, its Hartree–Fock orbitals and its dipole in small fields, in PySCF, 2 runs (11 to 12 atoms): 507 to 836 s each on 8 vCPUs (AMD EPYC).", "CCSD(T) in a quadruple-zeta basis, in PySCF, 9 runs (11 to 12 atoms): 116 to 1,660 s each on 16 vCPUs (AMD EPYC).", "search over the ions' shapes, conformers and spins, with the learned potential OrbMol-v2, 3 runs (11 to 12 atoms): 35 to 37 s each on 4 vCPUs (AMD EPYC).", "ωB97X-D3(BJ) relaxations of a cation, with its vibrations, and its single points in four functionals and with spin–orbit coupling, in PySCF, 2 runs (11 to 12 atoms): 477 to 779 s each on 8 vCPUs (AMD EPYC).", "ωB97X-D3(BJ) relaxations of an anion, in PySCF (12 atoms): 68 s on 8 vCPUs (AMD EPYC).", "ωB97X-D3(BJ) relaxations of a neutral species, with its vibrations, and its single points in four functionals and with spin–orbit coupling, and its ions at that structure, its Hartree–Fock orbitals and its dipole in small fields, in PySCF, 3 runs (1 to 11 atoms): 6 to 1,164 s each on 4 vCPUs (AMD EPYC).", "CCSD(T) in a quadruple-zeta basis, in PySCF, 6 runs (11 atoms): 66 to 572 s each on 8 vCPUs (AMD EPYC).", "ωB97X-D3(BJ) relaxations of a cation, with its vibrations, and its single points in four functionals and with spin–orbit coupling, in PySCF, 3 runs (1 to 11 atoms): 4 to 620 s each on 4 vCPUs (AMD EPYC).", "ωB97X-D3(BJ) relaxations of an anion, with its vibrations, and its single points in four functionals and with spin–orbit coupling, in PySCF, 3 runs (1 to 11 atoms): 4 to 691 s each on 4 vCPUs (AMD EPYC, Intel Xeon).", "CCSD(T) in a quadruple-zeta basis, in PySCF, 6 runs (1 atoms): 4 to 8 s each on 4 vCPUs (AMD EPYC).", "ωB97X-D3(BJ) relaxations of an anion, with its vibrations, and its single points in four functionals and with spin–orbit coupling, in PySCF (11 atoms): 391 s on 8 vCPUs (AMD EPYC)."]}